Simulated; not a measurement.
{"formula": "Mg2SiO4", "space_group": "Pnma", "property": "point defect", "of": {"defect": "Si on Mg's site", "site": ["Mg", "4c", 0.2232, 0.25, 0.4913]}, "method": {"name": "DD-RSH-CAM supercell at one k-point, with the atoms held where r²SCAN left them after a search in PBEsol, and corrected for its size", "program": "VASP 6.6.1, with our DFT code for the band gap and the permittivities, and pydefect 0.10.1 for the correction", "known_error": "This sort of defect wasn't checked systematically, but donors' levels deeper than 0.1 eV were 0.4 eV from measured ones on average, and anion vacancies' 0.2 eV."}, "notes": ["Only the nearest neighbours are listed, so longer bonds may be left out.", "In our tests on nine oxides of Zn, Cd or main-group metals, DD-RSH-CAM's gap was always wider than the measured one, by 0.7 eV on average. So this gap may be too wide, and levels may lie nearer one edge or both than is given.", "The remaining notes are on the crystal's structure and ground state.", "The gap in r²SCAN is typically 20 to 30% too narrow, by our tests."], "caution": "Some of these results are doubtful; see the notes after them.", "values": {"host_band_gap_eV": 9.11, "stable_charges": [2, 0], "further_charges_may_be_stable": true, "transition_levels": [{"charges": "+2/0", "above_valence_band_eV": 6.57, "below_conduction_band_eV": 2.54}]}, "structure": {"cell": {"a": 10.184, "b": 5.974, "c": 4.752}, "sites": [["Mg", "4a", 0, 0, 0], ["Mg", "4c", 0.2232, 0.25, 0.4913], ["Si", "4c", 0.4062, 0.25, 0.9259], ["O", "4c", 0.0535, 0.25, 0.7221], ["O", "4c", 0.4085, 0.25, 0.2659], ["O", "8d", 0.163, 0.5326, 0.2764]], "relaxed_in": "r²SCAN", "starting_structure": "a measured one from the Crystallography Open Database"}, "ground_state": {"method": "r²SCAN", "program": "our DFT code", "energy_above_hull_meV_per_atom": 0, "magnetic_order": "none"}, "notes_on_the_results": {"notes": ["Charges from +2 to 0 were calculated, in a supercell of 112 atoms whose images lie 11.2 Å apart. There, at one mean-value k-point, away from Γ, VASP relaxed ten defect structures with PBEsol, and then, with r²SCAN, the best at each charge that the defect held. A relaxation stops, often at its first step in the second functional, once it is predicted to gain under 4 meV more in the first or 8 meV in the second, and that gain is counted. One that runs out of steps may have up to 50 meV left. The size correction (after Kumagai and Oba) uses a static permittivity of 6.7 to 7.2 by axis. Of two sites it is on the one that is lowest at a charge of +2, by 0.04 eV in PBEsol. Its other charges were started only there, and on another site its levels may differ.", "VASP then ran DD-RSH-CAM on three of the defect's structures and on the perfect cell, with the atoms held. Those are the states that were stable in r²SCAN or might become so, and the hybrid hasn't tested any other charge. The valence-band top is the perfect cell's highest level, moved by r²SCAN's step from its k-point to the true top, and the gap of 9.1 eV is DD-RSH-CAM's by our DFT code. DD-RSH-CAM's share of exact exchange falls from 100% at short range to 37% at long range, which is the inverse of the crystal's electronic permittivity, and is half way between at 0.3 Å.", "As the Fermi level rises through the gap, the defect's charge goes from +2 to 0. (+2/0) lies 6.57 eV above the valence-band top and 2.54 eV below the conduction-band bottom. It takes more than one electron at once (negative U), and there the charge +1 lies 0.17 eV higher. No negative state was found to be stable in the gap.", "Counting from the valence-band top, the study from r²SCAN's energies, in HSE06's gap of 6.7 eV, has (+2/0) at 4.94 eV. That puts (+2/0) 1.76 eV below HSE06's conduction-band bottom.", "At a charge of +2, it has 6 O at 1.79 to 1.94 Å, where Mg had 6 O at 2.05 to 2.21 Å. At a charge of 0, it has 3 O at 1.88 to 2.08 Å, where Mg had 6 O at 2.05 to 2.21 Å (of which 3 O are now 2.50 to 2.68 Å away).", "At a charge of +1, DD-RSH-CAM leaves a force of 0.8 eV/Å, net of any in the perfect cell, on an atom of a localised state that misses being stable by 0.17 eV, so that state might gain up to some tenths of an eV by relaxing.", "No run was made at a negative charge, since the search stops where PBEsol shows no level of the defect's own for more electrons, so such a state isn't ruled out.", "The remaining notes are on the crystal's structure and ground state.", "Only estimates put some other structures of this formula higher, so one may still be lower. They rest partly on a stored DFT result in ABINIT's r²SCAN, shifted by a fit to the scale of our DFT code's r²SCAN, and partly on structures that a learned potential relaxed, and DFT didn't."]}, "run_times": {"this_property": ["Our DFT code, r²SCAN DFPT permittivity and Born charges with their ground state (28 atoms, 36 k-points, further k-points of its own for the field's response): 21 s on 16 vCPUs (AMD EPYC).", "Our DFT code, RPA@r²SCAN dielectric matrix at one q-point with its ground state (28 atoms, 2 k-points, 1,206 empty bands, 150 eV screening cutoff): 28 s on 16 vCPUs (AMD EPYC).", "Our DFT code, DD-RSH-CAM single point (28 atoms, 16 k-points): 45 s on 16 vCPUs (AMD EPYC).", "Our DFT code, r²SCAN single point (28 atoms, 36 k-points): 11 s on 4 vCPUs (AMD EPYC).", "Our DFT code, HSE06 single point (28 atoms, 16 k-points): 35 s on 16 vCPUs (AMD EPYC).", "Our DFT code, r²SCAN single point with band energies (28 atoms, 90 k-points, bands at 4 k-points): 19 s on 4 vCPUs (AMD EPYC).", "Our DFT code, r²SCAN DFPT Γ-point phonons, permittivity and Born charges with their ground state (28 atoms, 36 k-points, further k-points of its own for the field's response): 73 s on 16 vCPUs (Intel Xeon).", "pydefect, finite-size charge corrections, 9 runs: 2 to 3 s each on 4 vCPUs (AMD EPYC), summing to 23 s.", "Its runs, timed or not, include those on the perfect crystal, and the semilocal search for the defect's structures."]}}